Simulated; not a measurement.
{"formula": "Rb2GaAlTe4", "space_group": "Fddd", "property": "electric field gradients and quadrupole couplings", "method": {"name": "r²SCAN+rVV10", "program": "dft", "known_error": "In our tests on 74 crystals, 83 quadrupole couplings of various elements lay typically 10% from the measured ones, and within 25% four times in five, though small ones can be far off."}, "notes": ["The gradients are for atoms at rest. Vzz is the tensor's principal value of largest size. A coupling is the size of eQVzz/h, for the isotope's tabulated quadrupole moment Q (Stone, IAEA, INDC(NDS)-0833, 2021).", "Spin–orbit coupling is left out, which can move the gradients at and beside Te. In our tests it moved some heavy elements' by next to nothing, and Bi's in Bi₂Se₃ by over half.", "The remaining notes are on the crystal's structure and ground state.", "The gap in r²SCAN+rVV10 is typically 20 to 30% too narrow, by our tests."], "caution": "Some of these results are doubtful; see the notes after them.", "structure": {"origin_choice": 2, "cell": {"a": 6.521, "b": 14.533, "c": 25.703}, "sites": [["Rb", "16g", 0.125, 0.125, 0.4414], ["Ga", "8a", 0.125, 0.125, 0.125], ["Al", "8b", 0.125, 0.125, 0.625], ["Te", "32h", 0.1226, 0.2761, 0.9323]], "relaxed_in": "r²SCAN+rVV10", "starting_structure": "a calculated one from the Alexandria database"}, "values": {"sites": {"Rb": {"Vzz_1e21_V_per_m2": 2.27, "asymmetry": 0.86, "isotope": "87Rb", "quadrupole_coupling_size_MHz": 7.32, "highest_NQR_line_MHz": 4.08}, "Ga": {"Vzz_1e21_V_per_m2": -0.51, "asymmetry": 0.27, "isotope": "69Ga", "quadrupole_coupling_size_MHz": 2.1, "highest_NQR_line_MHz": 1.06}, "Al": {"Vzz_1e21_V_per_m2": -0.128, "asymmetry": 0.74, "Vzz_axis": "along b", "isotope": "27Al", "quadrupole_coupling_size_MHz": 0.453, "highest_NQR_line_MHz": 0.125}, "Te": {"Vzz_1e21_V_per_m2": -31.2, "asymmetry": 0.65}}}, "ground_state": {"method": "r²SCAN+rVV10", "program": "dft", "energy_above_hull_meV_per_atom": 47, "magnetic_order": "none"}, "notes_on_the_results": {"notes": ["By Löwdin's projections, Al's p orbital along the axis of Vzz holds 0.67 electrons, and the two across it 0.60 each on average. These counts move charge from anions to cations, so they compare only between sites with like neighbours, and to about 0.03 electron. In our tests an imbalance of under 0.2 electron followed the gradient poorly.", "Where the asymmetry is near 1, Vzz's sign and axis say little."]}, "run_times": {"this_property": ["r²SCAN+rVV10 single point with electric field gradients (16 atoms, 81 k-points): 23 s on 16 vCPUs (Intel Xeon).", "r²SCAN+rVV10 single point (16 atoms, 81 k-points): 25 s on 16 vCPUs (Intel Xeon).", "Together these used 13 vCPU-minutes."]}}